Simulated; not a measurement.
{"formula": "Rh2S3", "space_group": "Pbcn", "property": "surface energy and band edges", "of": {"face": "(0 1 0)", "termination": "S, with 2 S at 0.37 Å beneath it as cut"}, "method": {"name": "r²SCAN on a slab, with HSE06 for the band edges that are marked so", "program": "dft", "known_error": "In our tests on ten faces, ionisation energies were on average 0.4 eV off in HSE06 and 0.8 in r²SCAN, and up to 1.1 and 1.7 too low (MgO), and seven faces' affinities 0.3 and 0.4 eV off on average, and up to 0.9 and 1.2; the surface energy is untested."}, "notes": ["The band edges are the crystal's own, and leave out the face's states in the gap.", "The cut breaks 15.2 Rh–S (2.35 to 2.42 Å) bonds per nm², for the two new faces together.", "The slab is bare and stoichiometric. A learned potential (PET-OMat) chose its cut and starting positions, from which r²SCAN relaxed it, with its middle held. A reconstruction may have been missed."], "caution": "The crystal's structure or ground state is in some doubt; see the notes after the results.", "structure": {"cell": {"a": 8.514, "b": 6.005, "c": 6.163}, "sites": [["Rh", "8d", 0.1064, 0.2487, 0.0327], ["S", "4c", 0, 0.548, 0.25], ["S", "8d", 0.1515, 0.1092, 0.3935]], "relaxed_in": "r²SCAN", "starting_structure": "a measured one from the Crystallography Open Database", "slab": {"atoms": 60, "thickness_A": 18.0, "surface_cell": {"a": 6.16, "b": 8.51, "gamma": 90.0}}}, "values": {"surface_energy_J_per_m2": 1.25, "ionisation_energy_eV": 5.84, "electron_affinity_eV": 5.39, "ionisation_energy_hse06_eV": 6.24, "electron_affinity_hse06_eV": 5.09, "gap_at_face_eV": 0.14, "filled_surface_states_above_valence_top_eV": 0.14, "empty_surface_states_below_conduction_bottom_eV": 0.17, "tensile_surface_stress_averaged_over_directions_N_per_m": 1.2, "outer_atoms_move_out_from_slab_middle_A": {"S": -0.06}}, "ground_state": {"method": "r²SCAN", "program": "dft", "energy_above_hull_meV_per_atom": 0, "magnetic_order": "none"}, "notes_on_the_results": {"notes": ["The band edges in HSE06 rest on its gap for the crystal, of 1.15 eV. In our tests on eight semiconductors of Ru or Ir, HSE06's gaps were 0.3 eV wider than measured on average, and r²SCAN's were the nearer in six.", "The remaining notes are on the crystal's structure and ground state.", "In r²SCAN, a gap as narrow as this crystal's is often half the real one, or less."]}, "run_times": {"this_property": ["The learned potential PET-OMat, first guess at the structure, which DFT may not use (20 atoms): 9 s on 4 vCPUs (AMD EPYC).", "The learned potential PET-OMat, screening and relaxations of candidate slabs, 3 runs (at most 128 atoms): from 58 s (1 face) to 4.1 min (12 faces) on 16 vCPUs, summing to 6.4 min.", "r²SCAN relaxation in a fixed cell, 6 runs (cell with vacuum): from 23 s (40 atoms, 12 k-points, 6 steps) to 55 s (60 atoms, 12 k-points, 5 steps) on 16 vCPUs (AMD EPYC), summing to 3.4 min.", "r²SCAN single point, 9 runs: from 19 s (40 atoms, 20 k-points, cell with vacuum) to 1.7 min (60 atoms, 63 k-points, cell with vacuum) on 16 vCPUs, summing to 6.0 min.", "r²SCAN single point, 6 runs: from 16 s (20 atoms, 100 k-points) to 31 s (40 atoms, 6 k-points, cell with vacuum) on 4 vCPUs (AMD EPYC), summing to 2.3 min.", "r²SCAN single point with band energies, 3 runs (60 atoms, cell with vacuum): from 57 s to 1.8 min (both of those: 20 k-points, bands at 20 k-points) on 16 vCPUs (AMD EPYC), summing to 3.7 min.", "r²SCAN single point with band energies (20 atoms, 64 k-points, bands at 1 k-point): 14 s on 4 vCPUs (AMD EPYC).", "HSE06 single point with band energies (20 atoms, 64 k-points, bands at 1 k-point): 29 s on 16 vCPUs (AMD EPYC).", "HSE06 single point, 3 runs (40 atoms, cell with vacuum): from 61 s to 1.9 min (both of those: 6 k-points) on 16 vCPUs (AMD EPYC), summing to 4.2 min.", "Together these used 6.6 vCPU-hours.", "These runs were for 4 cuts of its faces together."]}}